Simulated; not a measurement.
{"material": "amorphous Ge₄₃Sb₂₅Se₃₂", "family": "selector and phase-change alloys", "design": {"base": "Ge", "second": "Se", "second_percent": 32, "third": "Sb", "third_percent": 25, "fourth": null, "fourth_percent": 0}, "nominal_atomic_percent": {"Ge": 43.0, "Sb": 25.0, "Se": 32.0}, "method": "One cell of this glass, which learned potentials quenched from the melt and DFT then relaxed. One cell's values scatter about the glass's. The melts were cooled under a load, which was chosen to bring six trial glasses near their measured densities. So fast a quench leaves more disorder than a real glass has, and the composition may really crystallise or unmix. VASP then calculated the cells in r²SCAN+rVV10 at one k-point, without spin. A cell counts as relaxed if no force is over 0.15 eV/Å. A learned potential proposes how the ions follow a strain or a field, and directions in which it slides are pinned. That can leave one cell's modulus a fifth too high. The moduli are Voigt's averages, an upper bound. Neighbours are counted within 0.4 Å of the sum of their covalent radii but not across four-membered rings, and their means are over the atoms. The mean bond length averages each kind of bond's median. The formation energy is from the elements' crystals and molecules, whose runs had their own cutoff and k-meshes, with no correction. The electrons' responses are plain r²SCAN's. The spectrum is of independent electrons on a finer mesh, with the empty bands raised by HSE06's shift. Tauc's line is fitted where α is 100,000 to 400,000 per cm. The index is at 1550 nm, from that spectrum alone. The index leaves out the defects' absorption, below the Tauc gap or under 0.25 eV in r²SCAN. A nearly gapless cell's index can be a fifth from the others'.", "check_against_measurements": {"summary": "Against measurements on chalcogenide films and glasses, this method's mean error, and its root-mean-square error in a change, were: density 3% low and 4% (32 cases, and 1 with no value); Young's modulus 14% low and 20% (32 cases); index 7% high and 11% (18 cases); dielectric constant κ 4% high and 24% (8 cases, and 2 with no value); Tauc gap 22% low and 29% (27 cases). Over amorphous materials of all sorts, they were 1% high and 2% for 50 bond lengths, and 1% high and 13% for 53 coordination numbers. Between like materials the Tauc gap did no better than predicting no change. There were too few cases to judge dielectric constant κ. No formation energy or thermal conductivity was compared.", "properties": {"density": {"bar": "met", "least_change_taken_as_resolved": "10%"}, "Young's modulus": {"bar": "missed, with an error in a change of 20%, against a bar of 13% and 44% for predicting no change", "least_change_taken_as_resolved": "22%"}, "refractive index": {"bar": "missed, with an error in a change of 11%, against a bar of 3.5% and 22% for predicting no change", "least_change_taken_as_resolved": "13%"}, "mean bond length": {"bar": "missed, with an error in a change of 2.7% among films, against a bar of 2% and 22% for predicting no change", "least_change_taken_as_resolved": "4%"}, "mean coordination number": {"bar": "missed, with an error in a change of 13% (15% among films), against a bar of 10% and 69% for predicting no change", "least_change_taken_as_resolved": "17%"}}, "failed": {"Tauc gap, between like materials": "an error in a change of 29%, against a bar of 9% and 24% for predicting no change"}}, "atoms_in_the_cell": {"Ge": 42, "Sb": 24, "Se": 31}, "density_g_per_cm3": 5.245, "youngs_modulus_gpa": 38.488, "mean_coordination": 3.134, "mean_bond_length_angstrom": 2.576, "formation_energy_ev_per_atom": -0.002, "refractive_index": 4.46, "tauc_gap_ev": 0.53, "bulk_modulus_gpa": 26.203, "shear_modulus_gpa": 15.331, "hse06_gap_between_levels_at_gamma_ev": 0.548, "failures": ["It gave no response to a field. Its ε∞ was very uneven or far too large, as a level in the gap can make it, and is left out."], "structure_from_the_learned_potential": {"cubic_cell_side_angstrom": 13.895, "positions_angstrom": {"Ge": [[7.447, 0.341, 4.794], [5.644, 1.229, 6.177], [2.372, 8.209, 4.441], [0.893, 1.916, 10.664], [1.059, 4.37, 4.021], [10.601, 2.559, 9.408], [9.757, 6.632, 13.864], [1.914, 1.554, 6.344], [10.44, 9.883, 0.71], [2.725, 6.301, 13.088], [2.141, 0.61, 0.768], [11.201, 2.952, 5.506], [9.51, 11.121, 4.35], [8.102, 5.513, 4.386], [0.586, 0.673, 4.498], [10.973, 13.423, 2.004], [11.407, 12.883, 10.403], [4.355, 5.703, 10.575], [7.06, 4.416, 8.809], [13.254, 12.67, 5.514], [11.785, 9.109, 9.296], [6.578, 4.887, 6.283], [9.084, 1.985, 13.078], [4.995, 3.349, 5.14], [13.238, 0.244, 11.758], [13.553, 7.937, 2.252], [3.243, 10.09, 0.863], [0.417, 6.686, 4.249], [0.51, 12.95, 13.605], [1.698, 4.718, 7.958], [6.73, 13.87, 12.145], [6.144, 8.823, 6.515], [0.374, 1.598, 8.252], [6.237, 13.339, 9.783], [2.639, 3.815, 5.804], [0.97, 7.177, 7.681], [12.934, 6.38, 0.389], [11.078, 13.078, 4.536], [10.593, 6.018, 10.658], [0.658, 4.929, 13.065], [10.934, 3.349, 11.953], [9.737, 0.936, 5.623]], "Sb": [[6.91, 1.65, 8.448], [13.463, 9.997, 5.509], [12.933, 2.612, 3.464], [5.89, 9.587, 3.971], [4.584, 7.882, 0.345], [7.529, 11.058, 9.232], [9.453, 0.395, 8.214], [1.047, 11.369, 9.616], [2.104, 9.508, 6.878], [3.624, 13.432, 6.556], [6.896, 0.531, 2.219], [0.753, 2.905, 0.816], [4.964, 9.072, 11.458], [8.526, 8.301, 4.178], [9.246, 2.156, 1.888], [3.614, 13.154, 9.42], [13.15, 13.121, 8.161], [7.543, 4.57, 1.95], [4.629, 6.975, 3.76], [2.326, 11.276, 12.523], [3.509, 1.592, 11.03], [4.248, 13.348, 13.35], [5.229, 2.94, 2.481], [1.352, 9.996, 2.716]], "Se": [[4.358, 4.578, 12.665], [7.156, 10.487, 11.771], [8.601, 5.54, 12.164], [12.42, 3.196, 7.781], [9.538, 4.608, 8.621], [10.397, 5.158, 5.015], [12.238, 1.703, 13.361], [6.205, 7.091, 10.223], [6.774, 2.355, 12.403], [11.1, 5.134, 1.31], [11.657, 7.744, 12.803], [9.05, 11.723, 1.998], [9.033, 13.459, 12.677], [12.896, 11.913, 1.252], [2.465, 0.114, 3.097], [4.909, 6.679, 6.464], [9.714, 8.307, 10.031], [11.466, 10.233, 7.254], [4.973, 11.596, 1.471], [0.209, 4.238, 10.811], [12.994, 6.788, 6.205], [8.409, 8.278, 0.968], [13.494, 7.518, 9.664], [8.395, 8.322, 6.859], [3.93, 4.161, 8.854], [2.376, 4.616, 2.042], [5.231, 10.207, 8.262], [7.537, 11.981, 5.57], [11.458, 8.887, 2.803], [12.613, 10.717, 10.972], [2.544, 7.216, 10.807]]}}, "structure_relaxed_by_dft": {"cubic_cell_side_angstrom": 13.866, "positions_angstrom": {"Ge": [[7.393, 0.349, 4.749], [5.592, 1.184, 6.197], [2.423, 8.279, 4.523], [0.753, 1.939, 10.51], [1.105, 4.413, 3.983], [10.622, 2.527, 9.433], [9.769, 6.632, 13.81], [1.862, 1.637, 6.376], [10.482, 9.84, 0.642], [2.873, 6.196, 13.232], [2.124, 0.406, 0.74], [11.183, 3.047, 5.445], [9.506, 11.142, 4.333], [8.027, 5.531, 4.425], [0.681, 0.759, 4.407], [10.832, 13.393, 1.842], [11.155, 13.234, 10.665], [4.365, 5.6, 10.591], [7.001, 4.269, 8.899], [13.239, 12.736, 5.294], [11.649, 9.179, 9.191], [6.585, 4.823, 6.376], [9.224, 1.915, 12.975], [4.935, 3.358, 5.248], [13.43, 0.051, 11.655], [13.592, 7.977, 2.242], [3.235, 9.934, 0.801], [0.475, 6.751, 4.272], [0.449, 12.735, 13.647], [1.49, 4.799, 8.008], [6.805, 13.617, 12.463], [6.134, 8.808, 6.526], [0.162, 1.6, 8.128], [6.233, 13.359, 9.985], [2.593, 3.907, 5.883], [1.029, 7.329, 7.773], [12.985, 6.403, 0.399], [11.018, 13.152, 4.355], [10.547, 5.981, 10.553], [0.761, 4.871, 13.146], [11.092, 3.353, 12.009], [9.699, 1.045, 5.526]], "Sb": [[6.962, 1.546, 8.439], [13.437, 10.08, 5.373], [12.949, 2.665, 3.361], [5.927, 9.514, 3.935], [4.753, 7.825, 0.411], [7.54, 11.14, 9.205], [9.571, 0.331, 8.118], [0.531, 11.811, 9.701], [2.083, 9.651, 6.858], [3.497, 13.399, 6.55], [6.852, 0.414, 2.119], [0.752, 2.729, 0.814], [5.046, 9.015, 11.427], [8.563, 8.254, 4.182], [9.197, 2.078, 1.826], [3.592, 13.187, 9.407], [12.694, 13.231, 7.873], [7.549, 4.492, 1.963], [4.634, 6.948, 3.819], [2.045, 10.905, 12.484], [3.367, 1.852, 10.771], [4.041, 13.02, 13.043], [5.257, 2.946, 2.581], [1.46, 10.013, 2.744]], "Se": [[4.587, 4.548, 12.703], [7.28, 10.353, 11.732], [8.623, 5.48, 12.135], [12.32, 3.319, 7.78], [9.434, 4.548, 8.613], [10.393, 5.226, 4.952], [12.381, 1.676, 13.423], [6.178, 6.994, 10.078], [6.945, 2.219, 12.292], [11.127, 5.142, 1.279], [11.677, 7.793, 12.796], [8.888, 11.757, 1.993], [9.406, 13.304, 12.606], [12.725, 11.831, 1.302], [2.639, 0.156, 3.098], [4.88, 6.666, 6.556], [9.643, 8.273, 10.006], [11.332, 10.132, 7.044], [4.973, 11.555, 1.15], [0.162, 4.291, 10.894], [13.067, 6.702, 6.29], [8.405, 8.269, 0.95], [13.51, 7.81, 9.729], [8.383, 8.262, 6.873], [3.79, 3.909, 8.95], [2.598, 4.386, 2.082], [5.248, 10.239, 8.253], [7.592, 11.976, 5.624], [11.458, 8.821, 2.739], [12.119, 10.885, 10.924], [2.588, 7.117, 10.922]]}}, "run_times": ["melt and quench on a learned NEP in LAMMPS, and an anneal on PET-MAD-S 1.6, 6 runs (97 to 103 atoms): 904 to 1,416 s each on 4 vCPUs (AMD EPYC).", "r²SCAN+rVV10 relaxation in VASP, 6 runs (97 to 103 atoms): 463 to 1,242 s each on 16 vCPUs (AMD EPYC, Intel Xeon).", "r²SCAN response to a field in VASP, 3 runs (97 to 103 atoms): 1,578 to 3,289 s each on 16 vCPUs (AMD EPYC, Intel Xeon).", "r²SCAN+rVV10 force constants in VASP, 3 runs (97 to 103 atoms): 327 to 607 s each on 16 vCPUs (AMD EPYC, Intel Xeon).", "r²SCAN+rVV10 elastic constants in VASP, 6 runs (97 to 103 atoms): 616 to 996 s each on 16 vCPUs (AMD EPYC, Intel Xeon).", "HSE06 levels in VASP, 4 runs (97 to 103 atoms): 123 to 214 s each on 16 vCPUs (AMD EPYC, Intel Xeon).", "r²SCAN optical spectrum in VASP, 4 runs (97 to 103 atoms): 277 to 616 s each on 16 vCPUs (AMD EPYC, Intel Xeon).", "r²SCAN response to a field in VASP, with no result: 83 s on 16 vCPUs (Intel Xeon)."]}